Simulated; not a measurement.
{"material": "amorphous SiO₂/largely crystalline HfO₂ with an oxide layer of 75% Sc and 25% Ti", "family": "dipole layers between amorphous silica and largely crystalline hafnia", "design": {"dopant": "Ti", "codopant": "Sc", "share": 75}, "added_cations_1e14_per_cm2": {"Sc": 5.44, "Ti": 1.81}, "method": "Learned potentials made this structure. NEP89 quenched the two films, and PET-MAD relaxed them, and then, with every mass set to 25 u, melted the middle of the stack at 5000 K, held it at 3200 K for 4.5 ps, cooled it to 1400 K in 9 ps and then to 100 K, and relaxed it. r²SCAN at 500 eV (PAW, Γ point, dipole correction) then relaxed it for up to 12 steps, towards 0.12 eV/Å. Atoms tagged 0 stayed where the potentials put them, and those tagged 2 moved as one body. The undoped stacks' and crystalline oxides' values were calculated beforehand in the DFT code, with the same PAW files. A threshold shift is the vacuum step of a blank, which is the same stack with a layer of HfO₂, less this stack's.", "check_against_measurements": "This method missed its check: for six elements, differences between mean shifts were 0.32 V off, where 0.25 was allowed and predicting no change gives 0.44. That supports a large change's direction, and not its size. The other quantities are unchecked. Measured with Sc alone, in other stacks: −0.05 V for a whole film of its oxide, with fixed charge taken out (Adachi et al., ECS Transactions 11(4), 157, 2007). Measured with Ti alone, in other stacks: about +0.25 V for 1 nm of its oxide (Maeng et al., Applied Physics Letters 96, 082905, 2010).", "limits": "There is no silicon channel, gate metal or fixed charge, and the layer was put at the interface by hand. The potentials have no explicit long-range electrostatics. PET-MAD's energies favour large dipoles more than r²SCAN's do, so it probably exaggerates differences between layers. The slab's free faces can set its gap. The melt's height is fixed by an assumed volume for each oxide, which the added thickness mostly repeats.", "note": "This is one small glass. Its step scatters from glass to glass by 0.6 to 1.2 V, depending on the layer, so only the mean of many is a prediction. A state's shares are as the DFT code divides it among the atoms, and another division would give other shares.", "zero_of_the_shifts": "The blank only adds HfO₂ to HfO₂, which should shift nothing, yet its vacuum step lies 0.26 ± 0.05 V from that of the stack with no layer, for an unknown cause. So the zero of these shifts is unsure by about that much, and those from the blank were mostly more negative than the measured ones. This layer's mean shift is negative from the blank and positive from the stack with no layer, so the calculation doesn't show which way it moves a threshold.", "threshold_shift_of_all_cells_V": {"mean": -0.134, "standard_error": 0.06, "cells": 128, "mean_from_the_stack_with_no_layer": 0.131}, "r2SCAN": {"vacuum_step_hafnia_less_silica_eV": -2.312, "slab_gap_eV": 2.79, "highest_filled_state_shares": {"Si": 0.03, "O": 0.95, "Hf": 0.0, "Sc": 0.01, "Ti": 0.0}, "lowest_empty_state_shares": {"Si": 0.01, "O": 0.18, "Hf": 0.01, "Sc": 0.01, "Ti": 0.79}, "threshold_shift_V": 0.893, "largest_force_left_eV_per_angstrom": 0.117, "dopants": {"Sc": {"effective_coordination_number": 4.64, "oxygen_bond_angstrom": 2.052, "share_of_its_oxygens_on_Si": 0.39, "share_of_its_oxygens_on_Hf": 0.52}, "Ti": {"effective_coordination_number": 4.8, "oxygen_bond_angstrom": 1.93, "share_of_its_oxygens_on_Si": 0.22, "share_of_its_oxygens_on_Hf": 0.56}}, "Si_O_Si_bridges": 41, "oxygens_on_one_Si": 14, "O_O_bonds": 0}, "structure_from_the_learned_potentials": {"cell_angstrom": [10.5, 10.5, 29.0], "elements": "Si O O Si Si Si Si O O Si Si O Si O O O O O O Si O O Si O O O O Si O Si O Si O O O O O O Si O O O Si O Si O Si Si O Si O Si Si O O Si O O O O O O O Si O Si O O O O O O O O O Hf Hf Hf O O O Hf O Hf O Hf O Hf Hf Hf O O O Hf O O Hf Hf O O Hf Hf O O O Hf O O Hf O O Hf O O O O O Hf Hf O O Hf O O Hf O O Hf Hf O O O O O O O O O O O Hf O O O O Sc O O Ti O O O O O Sc O O O Sc O Sc Ti O Sc Sc", "tags": "000110000011010101110110011001011111011101001111100011011110010010101010121212222212222122112112112121211122111211212122112212222111211211211122111111111111111111111", "positions_angstrom": [[0.76, 0.581, 6.001], [4.452, 4.374, 8.167], [8.65, 3.185, 6.89], [4.447, 2.872, 16.115], [10.077, 4.607, 10.645], [4.683, 7.5, 6.7], [5.706, 1.906, 6.093], [0.191, 9.733, 6.708], [2.17, 0.05, 5.348], [8.631, 1.666, 6.301], [6.147, 6.985, 10.67], [4.599, 6.785, 10.286], [9.533, 9.768, 7.85], [2.598, 8.602, 16.079], [4.379, 6.017, 6.087], [0.769, 3.555, 11.046], [1.183, 1.844, 6.926], [2.697, 2.036, 12.174], [8.775, 4.361, 11.574], [9.387, 0.687, 13.305], [5.341, 3.475, 5.829], [5.672, 10.19, 9.54], [7.363, 4.584, 12.374], [3.704, 10.429, 7.603], [3.813, 7.754, 8.056], [4.07, 10.173, 11.647], [0.192, 6.105, 10.941], [9.352, 4.511, 7.494], [2.787, 3.875, 6.19], [2.277, 3.583, 11.707], [4.206, 8.718, 5.71], [7.887, 5.687, 15.33], [10.13, 9.984, 9.315], [6.541, 5.754, 11.6], [7.868, 8.224, 19.035], [8.282, 10.248, 14.096], [7.197, 1.58, 5.55], [6.2, 8.434, 11.448], [3.202, 4.365, 9.188], [7.418, 9.76, 16.657], [8.646, 0.603, 7.543], [3.503, 3.959, 10.69], [1.56, 3.396, 7.137], [2.054, 3.38, 8.683], [3.27, 7.143, 9.463], [3.92, 4.052, 15.213], [1.027, 7.379, 11.527], [3.038, 0.808, 11.11], [1.589, 0.171, 10.836], [7.62, 7.162, 7.849], [9.89, 1.242, 5.308], [4.726, 0.668, 8.633], [5.652, 9.97, 11.186], [1.523, 7.327, 13.076], [8.622, 8.436, 7.846], [0.082, 10.114, 10.837], [7.126, 6.938, 9.374], [3.743, 1.372, 9.742], [2.321, 4.717, 12.793], [9.582, 4.357, 9.09], [0.354, 4.46, 6.858], [0.007, 8.667, 11.554], [4.675, 0.869, 5.374], [4.265, 4.461, 6.542], [9.574, 0.563, 11.709], [3.661, 10.243, 5.978], [2.485, 5.802, 9.054], [8.454, 5.859, 7.265], [2.207, 7.857, 10.458], [5.608, 1.663, 7.71], [8.916, 2.166, 13.852], [6.298, 7.531, 6.962], [4.974, 4.854, 20.01], [6.585, 1.56, 23.69], [4.935, 8.739, 19.957], [5.147, 1.559, 22.164], [9.71, 2.989, 15.627], [10.402, 5.054, 22.16], [6.259, 10.308, 21.877], [9.03, 5.053, 23.628], [3.733, 6.814, 21.685], [10.397, 1.559, 22.161], [0.075, 6.877, 18.129], [5.144, 8.56, 22.17], [3.731, 10.312, 21.682], [7.732, 10.308, 23.262], [8.991, 3.299, 21.677], [3.877, 6.793, 19.592], [7.735, 6.807, 23.262], [7.736, 3.304, 23.26], [2.724, 10.374, 14.388], [4.68, 3.358, 17.716], [3.774, 8.564, 23.642], [1.048, 5.0, 18.062], [10.266, 4.994, 20.016], [8.985, 6.809, 21.678], [3.632, 10.448, 19.506], [8.836, 10.066, 19.594], [1.333, 8.559, 23.689], [1.706, 5.684, 16.414], [2.482, 6.809, 23.267], [8.876, 3.47, 19.52], [6.268, 3.307, 21.869], [2.565, 5.231, 19.375], [7.861, 5.316, 19.249], [3.518, 3.23, 19.528], [1.019, 3.307, 21.869], [6.591, 5.055, 23.69], [0.891, 1.504, 18.413], [0.034, 8.712, 15.846], [4.771, 1.587, 19.984], [2.484, 3.307, 23.263], [0.578, 1.306, 16.308], [10.184, 8.569, 20.143], [1.011, 6.809, 21.876], [2.554, 8.089, 19.011], [1.009, 10.31, 21.876], [9.212, 6.84, 19.567], [2.48, 10.31, 23.266], [9.026, 8.559, 23.633], [7.197, 2.976, 18.61], [6.126, 8.795, 18.053], [3.775, 1.559, 23.638], [3.74, 3.305, 21.681], [6.196, 4.829, 18.203], [6.26, 6.81, 21.879], [1.338, 5.056, 23.689], [10.396, 8.56, 22.162], [5.151, 5.056, 22.166], [5.362, 10.384, 14.593], [8.498, 1.662, 16.507], [4.785, 10.419, 17.703], [8.982, 10.31, 21.675], [5.426, 6.779, 18.29], [2.263, 1.546, 19.948], [6.586, 8.558, 23.692], [9.86, 1.56, 19.892], [5.883, 2.236, 15.704], [1.333, 1.562, 23.691], [10.093, 3.39, 17.871], [1.202, 8.603, 17.551], [6.787, 5.084, 16.376], [3.779, 5.058, 23.634], [9.025, 1.554, 23.635], [6.53, 3.241, 12.635], [2.257, 4.889, 14.689], [5.248, 8.451, 16.182], [1.084, 3.14, 14.68], [4.102, 9.929, 15.816], [2.117, 10.411, 18.099], [7.659, 5.237, 13.812], [6.515, 0.49, 12.044], [9.273, 4.891, 15.74], [7.066, 0.136, 19.024], [6.743, 1.353, 17.417], [3.367, 1.604, 16.015], [7.853, 7.284, 15.37], [0.304, 0.276, 14.018], [6.58, 1.598, 13.657], [10.09, 10.152, 18.031], [6.806, 8.892, 14.914], [1.809, 1.412, 14.913], [2.058, 3.145, 18.06], [9.322, 10.285, 16.07], [1.387, 8.828, 14.388]]}, "structure_after_r2SCAN": {"cell_angstrom": [10.5, 10.5, 29.0], "elements": "Si O O Si Si Si Si O O Si Si O Si O O O O O O Si O O Si O O O O Si O Si O Si O O O O O O Si O O O Si O Si O Si Si O Si O Si Si O O Si O O O O O O O Si O Si O O O O O O O O O Hf Hf Hf O O O Hf O Hf O Hf O Hf Hf Hf O O O Hf O O Hf Hf O O Hf Hf O O O Hf O O Hf O O Hf O O O O O Hf Hf O O Hf O O Hf O O Hf Hf O O O O O O O O O O O Hf O O O O Sc O O Ti O O O O O Sc O O O Sc O Sc Ti O Sc Sc", "tags": "000110000011010101110110011001011111011101001111100011011110010010101010121212222212222122112112112121211122111211212122112212222111211211211122111111111111111111111", "positions_angstrom": [[0.76, 0.581, 6.001], [4.452, 4.374, 8.167], [8.65, 3.185, 6.89], [4.834, 2.99, 15.949], [10.135, 4.644, 10.614], [4.683, 7.5, 6.7], [5.706, 1.906, 6.093], [0.191, 9.733, 6.708], [2.17, 0.05, 5.348], [8.631, 1.666, 6.301], [6.176, 6.991, 10.674], [4.623, 6.795, 10.304], [9.533, 9.768, 7.85], [2.98, 8.637, 15.86], [4.379, 6.017, 6.087], [0.828, 3.6, 11.056], [1.183, 1.844, 6.926], [2.732, 2.055, 12.214], [8.836, 4.407, 11.526], [9.694, 0.841, 13.19], [5.341, 3.475, 5.829], [5.672, 10.162, 9.504], [7.45, 4.613, 12.339], [3.704, 10.429, 7.603], [3.813, 7.754, 8.056], [4.174, 10.224, 11.666], [0.237, 6.152, 10.92], [9.352, 4.511, 7.494], [2.787, 3.875, 6.19], [2.338, 3.617, 11.698], [4.206, 8.718, 5.71], [8.273, 5.795, 15.179], [10.19, 9.942, 9.293], [6.58, 5.796, 11.645], [8.286, 8.275, 18.827], [8.568, 10.424, 13.974], [7.197, 1.58, 5.55], [6.253, 8.448, 11.433], [3.213, 4.351, 9.185], [7.794, 9.824, 16.477], [8.646, 0.603, 7.543], [3.562, 3.911, 10.665], [1.56, 3.396, 7.137], [2.054, 3.38, 8.683], [3.302, 7.142, 9.459], [4.334, 4.202, 15.067], [1.102, 7.409, 11.494], [3.124, 0.836, 11.12], [1.709, 0.163, 10.785], [7.62, 7.162, 7.849], [9.89, 1.242, 5.308], [4.726, 0.668, 8.633], [5.736, 9.985, 11.145], [1.719, 7.349, 12.998], [8.622, 8.436, 7.846], [0.194, 10.13, 10.786], [7.136, 6.917, 9.372], [3.8, 1.411, 9.755], [2.448, 4.794, 12.726], [9.582, 4.357, 9.09], [0.354, 4.46, 6.858], [0.11, 8.724, 11.594], [4.675, 0.869, 5.374], [4.265, 4.461, 6.542], [9.751, 0.679, 11.598], [3.661, 10.243, 5.978], [2.506, 5.794, 9.103], [8.454, 5.859, 7.265], [2.234, 7.907, 10.399], [5.608, 1.663, 7.71], [9.287, 2.327, 13.735], [6.298, 7.531, 6.962], [5.382, 4.917, 19.866], [6.999, 1.609, 23.522], [5.348, 8.792, 19.802], [5.561, 1.608, 21.996], [10.09, 3.128, 15.488], [10.817, 5.103, 21.992], [6.673, 10.357, 21.71], [9.444, 5.102, 23.46], [4.148, 6.863, 21.517], [10.811, 1.607, 21.994], [0.466, 6.935, 17.973], [5.559, 8.609, 22.002], [4.146, 10.361, 21.514], [8.146, 10.356, 23.094], [9.406, 3.348, 21.509], [4.282, 6.86, 19.421], [8.149, 6.856, 23.095], [8.15, 3.353, 23.092], [3.059, 10.475, 14.275], [5.079, 3.445, 17.559], [4.188, 8.613, 23.474], [1.47, 5.069, 17.93], [10.693, 5.053, 19.852], [9.399, 6.858, 21.51], [4.04, 10.492, 19.324], [9.255, 10.118, 19.418], [1.747, 8.608, 23.522], [2.188, 5.858, 16.354], [2.896, 6.858, 23.099], [9.3, 3.522, 19.349], [6.682, 3.356, 21.701], [2.98, 5.287, 19.24], [8.259, 5.353, 19.188], [3.922, 3.277, 19.365], [1.433, 3.355, 21.701], [7.005, 5.104, 23.522], [1.315, 1.539, 18.211], [0.414, 8.805, 15.672], [5.184, 1.635, 19.814], [2.898, 3.356, 23.096], [0.964, 1.372, 16.127], [10.587, 8.617, 19.983], [1.426, 6.858, 21.708], [2.977, 8.16, 18.825], [1.424, 10.359, 21.708], [9.606, 6.897, 19.399], [2.894, 10.359, 23.098], [9.44, 8.608, 23.465], [7.611, 3.034, 18.471], [6.536, 8.854, 17.873], [4.189, 1.608, 23.471], [4.155, 3.354, 21.513], [6.614, 4.89, 18.11], [6.674, 6.859, 21.711], [1.753, 5.105, 23.522], [10.81, 8.608, 21.994], [5.566, 5.105, 21.998], [5.686, 10.463, 14.462], [8.9, 1.741, 16.386], [5.185, 10.492, 17.543], [9.396, 10.358, 21.508], [5.829, 6.839, 18.137], [2.679, 1.574, 19.758], [7.0, 8.607, 23.525], [10.29, 1.612, 19.714], [6.264, 2.326, 15.556], [1.747, 1.611, 23.523], [10.479, 3.498, 17.683], [1.611, 8.622, 17.342], [7.282, 5.236, 16.344], [4.193, 5.107, 23.467], [9.44, 1.602, 23.467], [6.643, 3.251, 12.558], [2.659, 5.073, 14.596], [5.616, 8.522, 16.027], [1.484, 3.317, 14.693], [4.435, 10.011, 15.684], [2.536, 10.45, 17.88], [7.823, 5.195, 13.779], [6.67, 0.494, 11.928], [9.704, 5.05, 15.507], [7.486, 0.183, 18.854], [7.14, 1.429, 17.262], [3.748, 1.735, 15.827], [8.232, 7.392, 15.108], [0.621, 0.391, 13.849], [6.86, 1.609, 13.53], [10.501, 10.195, 17.859], [7.141, 8.982, 14.727], [2.18, 1.537, 14.718], [2.453, 3.206, 17.916], [9.697, 10.379, 15.916], [1.713, 8.934, 14.198]]}, "run_times": ["melt and quench of 2 cells with the learned potential PET-MAD, 64 runs (165 atoms): 2,443 to 5,454 s each on 4 vCPUs (AMD EPYC, Intel Xeon).", "r²SCAN relaxation, 128 runs (165 atoms): 82 to 1,142 s each on 16 vCPUs (AMD EPYC, Intel Xeon).", "HSE06 single point, 4 runs (165 atoms): 401 to 666 s each on 16 vCPUs (AMD EPYC)."]}